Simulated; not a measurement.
{"formula": "Zr3TiCu2", "space_group": "P4mm", "property": "barrier to an atom's migration", "of": {"atom": "Zr", "mechanism": "interstitial", "path": "the easiest"}, "method": {"name": "a search for hops in the learned potential PET-MAD, which gave no path to be calculated in r²SCAN", "program": "UPET 0.3.1 and ASE 3.30", "known_error": "For self-interstitials in our tests, plain r²SCAN was within 0.06 eV of the measured barrier in four pure metals, and 0.8 eV above it in platinum."}, "notes": ["The search ran in the learned potential PET-MAD, in a supercell of 54 atoms that repeats every 9.4 Å, with the crystal's lattice held. The interstitial and its saddles were then relaxed again in a cell of 216 atoms (17.3 Å), whose energies are given.", "Within one search, any second potential only recalculates the energies, with no atom moved, and its figures aren't given here."], "caution": "Some of these results are doubtful; see the notes after them.", "structure": {"cell": {"a": 3.149, "c": 11.044}, "sites": [["Zr", "1a", 0, 0, 0], ["Zr", "1a", 0, 0, 0.3218], ["Zr", "1b", 0.5, 0.5, 0.5228], ["Ti", "1b", 0.5, 0.5, 0.8218], ["Cu", "1a", 0, 0, 0.6946], ["Cu", "1b", 0.5, 0.5, 0.1614]], "relaxed_in": "r²SCAN", "starting_structure": "a calculated one from the Materials Project"}, "values": {"barrier_eV": null}, "ground_state": {"method": "r²SCAN", "program": "dft", "energy_above_hull_meV_per_atom": 15, "magnetic_order": "none"}, "notes_on_the_results": {"notes": ["No barrier is given, since in the learned potential PET-MAD the extra Zr takes a site of Ti and pushes that atom out, which would then move on in its place.", "The interstitial can rest in several forms. The lowest turned up only along one of the paths, and is at (0.50, 0.50, 0.81), with 4 Cu at 2.73 to 2.82 Å, 5 Zr at 3.07 to 3.26 Å and 5 Ti at 3.15 to 3.32 Å (2 atoms of Ti have moved up to 3.4 Å). Form A, which is 0.13 eV higher, is at (0.50, 0.50, 0.82), with 2 Ti at 2.65 to 2.69 Å, 4 Cu at 2.79 to 2.87 Å and 5 Zr at 3.08 to 3.25 Å (2 atoms of Ti have moved up to 2.5 Å). Form B, which is 1.20 eV higher, is a pair of Zr atoms 2.55 Å apart that share one Zr1 site. Form C, which is 1.19 eV higher, is at (0.00, 0.27, 0.63), with 2 Cu at 2.38 to 2.65 Å, 2 Zr at 2.54 Å and 2 Ti at 2.79 Å (1 atom of Cu has moved 1.3 Å). Form D, which is 1.09 eV higher, is at (0.00, 0.15, 0.18), with 2 Zr at 2.49 to 2.62 Å and 4 Cu at 2.51 to 2.67 Å. Form E, which is 1.17 eV higher, is a pair of Zr atoms 2.41 Å apart that share one Zr3 site. Form F, which is 1.49 eV higher, is a pair of Zr atoms 2.42 Å apart that share one Zr2 site.", "Energies are counted from the interstitial's lowest form. The interstitial's lowest hops are one from form A to form A, of 3.15 Å along a, with its saddle at 1.19 eV; one from form A to form B, in which 2 atoms move together, by 2.50 and 1.21 Å, at 1.21 eV; one from form C to form C, in which 2 atoms move together, by 2.10 and 2.09 Å, at 1.35 eV (1.83 in the smaller cell); one from form C to form C, of 1.73 Å along a, at 1.35 eV; one from form C to form C, of 1.22 Å along ⟨110⟩, at 1.37 eV. Of 40 candidate hops, 17 were followed to a saddle, and 3 of those proved to be several hops in a row. The search dropped 1 of the 40 beforehand, for lying over about 5 eV halfway or for sliding to another resting place.", "As the potential relaxes them, without DFT, the hops that it followed to a saddle cross the crystal in the ab plane at 1.19 eV, which fails a check and may be far off. That figure doesn't count as a value. Every barrier, place, length and energy here, but the perfect crystal's, comes from structures that the learned potential relaxed and DFT didn't."]}, "run_times": {"this_property": ["The learned potential PET-MAD, relaxations and nudged elastic bands for an interstitial's hops, then single points of the smaller cell in PET-OMat (55 atoms, at least 17 paths, minima and saddles relaxed again with 217 atoms): 2.5 h on 16 vCPUs (AMD EPYC)."]}}